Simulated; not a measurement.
{"formula": "KNaZrCl6", "space_group": "P-31c", "property": "Bader charges", "method": {"name": "r²SCAN+rVV10, with Bader's analysis of the density", "program": "our DFT code", "known_error": "In our tests on over 100 crystals, our DFT code's and VASP's mean charges of an element differed by 0.01 e in the median, and by about 0.3 e at most, in perchlorates, where our DFT code's match a calculation with all the electrons."}, "notes": ["A Bader charge is not an oxidation state: in a salt it's usually smaller, and in an alloy it also counts how the atoms share the space.", "Our own script averages the atoms' charges, and gives any maximum of the density on a bond between two like atoms of a non-metal or metalloid to those atoms.", "The remaining notes are on the crystal's structure and ground state.", "The gap of a halide in r²SCAN+rVV10 is typically 25 to 35% too narrow, by our tests."], "values": {"mean_charges_e": {"K": 0.88, "Na": 0.88, "Zr": 2.48, "Cl": -0.71}, "mean_basin_volumes_Å3": {"K": 21.6, "Na": 9.1, "Zr": 11.6, "Cl": 35.4}}, "structure": {"cell": {"a": 6.894, "c": 12.684}, "sites": [["K", "2b", 0, 0, 0], ["Na", "2c", "1/3", "2/3", 0.25], ["Zr", "2d", "2/3", "1/3", 0.25], ["Cl", "12i", 0.031, 0.3842, 0.6368]], "relaxed_in": "r²SCAN+rVV10", "starting_structure": "a calculated one from the Alexandria database"}, "ground_state": {"method": "r²SCAN+rVV10", "program": "our DFT code", "energy_above_hull_meV_per_atom": 17, "magnetic_order": "none"}, "notes_on_the_results": {"notes": ["The basins leave out 2% of the cell, where the density is under 0.001 electrons per bohr³."]}, "run_times": {"this_property": ["Our DFT code, r²SCAN+rVV10 single point with Bader charges (18 atoms, 75 k-points): 46 s on 4 vCPUs (Intel Xeon)."]}}